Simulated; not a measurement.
{"formula": "HfNTe", "space_group": "Pmmn", "property": "orbital make-up of the electronic states", "method": {"name": "r²SCAN+rVV10, with Löwdin's projections of the states", "program": "our DFT code", "known_error": "In our tests on 61 crystals, our DFT code and VASP agreed within 0.05 eV on a centre and 1 point on a share nine times in ten, but another choice of orbitals often changes a share by 10 to 60% of itself, and typically moves a centre by 0.1 eV, or by 0.3 for an early metal's d and 0.7 for a metal's p."}, "notes": ["Our DFT code projects the states on free atoms' orbitals, made orthogonal by Löwdin's method, and our own script averages over energy, so counts and shares are approximate.", "A shell's centre is the mean energy of the middle 80% of its filled states, over all its element's atoms, and its marks are the means around their 10% and 90% points. Its count includes its share of the bonds, so a formally empty shell has one too.", "What a shell has below the lowest energy that is counted, as in the 2s bands of N, O and F, is left out, so its count can be short.", "Energies are from the Fermi level, and states are counted down to −12 eV, or −17 for Te 5s. A shell may have gaps between its marks, so its centre is a mean and needn't be a level. Weight in a distant band can pull a mark far out, and the centre too.", "Densities of states are of both spins, and are converged to about 5%, except beside narrow peaks and in dips. Those at the Fermi level are averaged over about 0.1 eV, so beside a steep edge they take in its tail.", "The rest of the states lies in shells that aren't named, such as most elements' outer s, or in no orbital, as between the atoms. Most metals' empty p shells aren't projected on, so their neighbours' counts and shares take in part of that weight.", "These states are calculated without spin–orbit coupling, which would split Hf 5d and Te 5p."], "structure": {"origin_choice": 2, "cell": {"a": 3.395, "b": 4.097, "c": 10.091}, "sites": [["Hf", "2a", 0.25, 0.25, 0.0878], ["N", "2b", 0.25, 0.75, 0.0327], ["Te", "2b", 0.25, 0.75, 0.6654]], "relaxed_in": "r²SCAN+rVV10", "starting_structure": "a calculated one from the Alexandria database"}, "values": {"filled_shells": {"Hf 5d": {"electrons_per_atom": 2.2, "centre_eV": -3.69, "lower_mark_eV": -6.4, "upper_mark_eV": -1.4}, "N 2p": {"electrons_per_atom": 4.1, "centre_eV": -3.47, "lower_mark_eV": -5.3, "upper_mark_eV": -1.3}, "Te 5s": {"electrons_per_atom": 1.9, "centre_eV": -10.42, "lower_mark_eV": -11.1, "upper_mark_eV": -7.8}, "Te 5p": {"electrons_per_atom": 4.3, "centre_eV": -1.78, "lower_mark_eV": -3.6, "upper_mark_eV": -0.5}}, "states_at_the_fermi_level_per_eV_per_atom": 0.28, "mean_states_per_eV_per_atom_in_ranges_from_the_fermi_level": {"−1.5 to 0 eV": 0.66, "−0.3 to 0 eV": 0.31, "0 to 0.3 eV": 0.25, "0 to 1.5 eV": 0.16}, "shares_at_the_fermi_level_percent": {"Te 5p": 83, "Hf 5d": 9, "N 2p": 5, "Te 5s": 1, "the rest": 2}, "states_at_the_fermi_level_per_eV_per_atom_of_its_element": {"Hf 5d": 0.072, "N 2p": 0.042, "Te 5s": 0.01, "Te 5p": 0.68}}, "ground_state": {"method": "r²SCAN+rVV10", "program": "our DFT code", "energy_above_hull_meV_per_atom": 90, "magnetic_order": "none"}, "notes_on_the_results": {"notes": ["Within 1.5 eV of the Fermi level the density of states, per eV and atom and averaged over about 0.1 eV, is highest (1.12) at −1.45 eV. It stays above half of that from −2.53 to −0.68 eV, which reaches beyond those 1.5 eV. Within 1.5 eV of the Fermi level it is lowest (0.090) at +1.05 eV."]}, "run_times": {"this_property": ["Our DFT code, r²SCAN+rVV10 single point with density of states (6 atoms, 396 k-points, 2,128-point k-mesh for the density of states): 19 s on 16 vCPUs (AMD EPYC)."]}}